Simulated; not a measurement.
{"formula": "Na2CaUO4", "space_group": "P2/m", "property": "band gap", "method": {"name": "HSE06, without phonons or spin–orbit coupling", "program": "dft", "known_error": "We have no test on such magnets, and in our tests on four magnetic dioxides of actinides HSE06 missed the measured gap by 0.3 eV on average."}, "notes": ["Spin–orbit coupling, which is left out, splits a partly filled f shell, and may change this gap markedly.", "The remaining notes are on the crystal's structure and ground state.", "The ground state's moments on uranium are the spins alone, without the orbital moments that spin–orbit coupling brings. The real moments on uranium, and their order, may be quite different, or they may vanish.", "r²SCAN+U can choose the wrong magnetic order, or give one to a crystal that really has none."], "caution": "The crystal's structure or ground state is in some doubt; see the notes after the results.", "structure": {"cell": {"a": 5.814, "b": 3.505, "c": 5.933, "beta": 108.96}, "sites": [["Na", "1a", 0, 0, 0], ["Na", "1f", 0, 0.5, 0.5], ["Ca", "1e", 0.5, 0.5, 0], ["U", "1g", 0.5, 0, 0.5], ["O", "2m", 0.2888, 0, 0.743], ["O", "2n", 0.2783, 0.5, 0.2696]], "relaxed_in": "r²SCAN+U (U = 1 eV on uranium)", "starting_structure": "a calculated one from the Alexandria database"}, "values": {"band_gap_eV": 2.65, "gap_type": "direct", "valence_top_at": "Γ", "conduction_bottom_at": "Γ", "least_direct_gap_eV": 2.65, "band_gap_with_spin_orbit_eV": null, "sizes_of_the_largest_moments_within_atomic_spheres_μB": {"U": 1.62}}, "ground_state": {"method": "r²SCAN+U", "program": "dft", "energy_above_hull_meV_per_atom": 29, "band_gap_eV": 1.68, "band_gap_with_spin_orbit_eV": 1.4, "magnetic_order": "ferromagnetic", "kind_of_order_is_decided_in_this_method": false}, "notes_on_the_results": {"notes": ["Both edges belong to the majority spin.", "HSE06 with spin–orbit coupling isn't set up here for magnets. The change that the coupling makes in r²SCAN+U would leave a gap of 2.37 eV, but what it does to this partly filled shell there needn't hold in HSE06.", "The remaining notes are on the crystal's structure and ground state.", "The magnetic order is undecided, since the lowest states are too close to rank with confidence."]}, "run_times": {"this_property": ["HSE06 single point with band energies, 2 runs (8 atoms, 54 k-points, bands at 10 k-points, spin-polarised): 1.8 to 1.9 min each on 16 vCPUs.", "PBEsol+U single point, 2 runs (8 atoms, 24 k-points, spin-polarised): 12 to 27 s each on 4 vCPUs (Intel Xeon).", "PBEsol+U search for the lowest filling of the orbitals (8 atoms, 24 k-points, spin-polarised, light settings): 1.9 min on 4 vCPUs (Intel Xeon).", "Together these used 69 vCPU-minutes."]}}